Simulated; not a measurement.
{"formula": "YCu2AgP2", "space_group": "P-3m1", "property": "orbital make-up of the electronic states", "method": {"name": "r²SCAN, with Löwdin's projections of the states", "program": "our DFT code", "known_error": "In our tests on 61 crystals, our DFT code and VASP agreed within 0.05 eV on a centre and 1 point on a share nine times in ten, but another choice of orbitals often changes a share by 10 to 60% of itself, and typically moves a centre by 0.1 eV, or by 0.3 for an early metal's d and 0.7 for a metal's p."}, "notes": ["Our DFT code projects the states on free atoms' orbitals, made orthogonal by Löwdin's method, and our own script averages over energy, so counts and shares are approximate.", "A shell's centre is the mean energy of the middle 80% of its filled states, over all its element's atoms, and its marks are the means around their 10% and 90% points. Its count includes its share of the bonds, so a formally empty shell has one too.", "Energies are from the Fermi level, and states are counted down to −12 eV, or −17 for Y 4d and P 3p. A shell may have gaps between its marks, so its centre is a mean and needn't be a level. Weight in a distant band can pull a mark far out, and the centre too.", "Densities of states are of both spins, and are converged to about 5%, except beside narrow peaks and in dips. Those at the Fermi level are averaged over about 0.1 eV, so beside a steep edge they take in its tail.", "The rest of the states lies in shells that aren't named, such as most elements' outer s, or in no orbital, as between the atoms. Most metals' empty p shells aren't projected on, so their neighbours' counts and shares take in part of that weight.", "The d shell of Y is wide enough to take in part of the neighbours' states, so its weight in the filled states and at the Fermi level can be too high."], "structure": {"cell": {"a": 3.962, "c": 7.245}, "sites": [["Y", "1a", 0, 0, 0], ["Cu", "2d", "1/3", "2/3", 0.2866], ["Ag", "1b", 0, 0, 0.5], ["P", "2d", "1/3", "2/3", 0.7603]], "relaxed_in": "r²SCAN", "starting_structure": "a calculated one from the Open Quantum Materials Database"}, "values": {"filled_shells": {"Y 4d": {"electrons_per_atom": 2.2, "centre_eV": null, "lower_mark_eV": null, "upper_mark_eV": -1.1}, "Cu 3d": {"electrons_per_atom": 9.7, "centre_eV": -3.63, "lower_mark_eV": -5.1, "upper_mark_eV": -2.3}, "Ag 4d": {"electrons_per_atom": 9.9, "centre_eV": -5.02, "lower_mark_eV": -6.1, "upper_mark_eV": -3.4}, "P 3p": {"electrons_per_atom": 4.2, "centre_eV": -3.9, "lower_mark_eV": -6.4, "upper_mark_eV": -1.1}}, "states_at_the_fermi_level_per_eV_per_atom": 0.085, "mean_states_per_eV_per_atom_in_ranges_from_the_fermi_level": {"−1.5 to 0 eV": 0.33, "−0.3 to 0 eV": 0.078, "0 to 0.3 eV": 0.094, "0 to 1.5 eV": 0.22}, "shares_at_the_fermi_level_percent": {"P 3p": 39, "Y 4d": 27, "Cu 3d": 16, "Ag 4d": 2, "the rest": 15}, "states_at_the_fermi_level_per_eV_per_atom_of_its_element": {"Y 4d": 0.14, "Cu 3d": 0.041, "Ag 4d": 0.013, "P 3p": 0.099}}, "ground_state": {"method": "r²SCAN", "program": "our DFT code", "energy_above_hull_meV_per_atom": 65, "magnetic_order": "none"}, "notes_on_the_results": {"notes": ["Part of Y 4d lies far down, among the s bands, which pull its lower mark down to −9.8 eV, and can pull its centre too, which comes out at −3.75 eV, so neither is given as a value.", "Within 1.5 eV of the Fermi level the density of states, per eV and atom and averaged over about 0.1 eV, is highest (0.67) at −1.10 eV. Within 1.5 eV of the Fermi level it is lowest (0.076) at −0.25 eV."]}, "run_times": {"this_property": ["Our DFT code, r²SCAN single point with density of states (6 atoms, 500 k-points, 3,249-point k-mesh for the density of states): 23 s on 4 vCPUs (AMD EPYC)."]}}